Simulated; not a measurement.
{"material": "amorphous La₀.₆Be₀.₄O₁.₃ on GaSb", "family": "amorphous insulators on silicon, germanium and other cubic channels", "design": {"channel": "GaSb", "host": "La", "guest": "Be", "share": 0.4, "nitrogen": 0}, "what": "one periodic stack of amorphous La₀.₆Be₀.₄O₁.₃ and GaSb(001), with two interfaces", "formula": "Be28Ga48La42O103Sb40", "method": "A stack is periodic, with two abrupt interfaces on GaSb(001), and has no native oxide, interlayer, hydrogen or fixed charge. Both of the channel's faces end in Ga. The insulator has just enough extra anions to take the electrons of the faces' cut bonds. The insulator was melted and quenched between the faces by the learned potential PET-MAD, with every mass set to 25 u, under restraints that keep the channel whole, its back bonds free of anions, the anions apart and the film unpolarised. Then r²SCAN relaxed it for up to about eight steps at one k-point, with the channel's inner planes held, and lined up the two sides by the potentials at their atoms. The insulator's edges are medians over 6 cells of the glass alone, which PET-MAD quenched and r²SCAN relaxed. They are from PBE0 with 1/ε∞ of exact exchange, in one snapshot of PET-MAD's zero-point and 300 K vibrations. The channel's edges are HSE06's at r²SCAN's lattice, with the valence edge raised as spin–orbit coupling raises r²SCAN's. The code is our DFT code, but for the channel's lattice and spin–orbit shift and the glass's ε∞, which are VASP's.", "check_against_measurements": {"summary": "This method failed its check, against internal photoemission from one group on 12 channels and photoemission from seven groups on silicon. Between channels, a change in the insulator's conduction edge over the channel's valence edge was 0.68 eV off (root mean square), where 0.5 was allowed and predicting no change gives 0.70. A change of insulator was 0.69 eV off for electrons, against 0.64, and 0.87 for holes, against 0.92. Without silica, both were about twice as far off as predicting no change. Against internal photoemission, the conduction edges of insulators other than silica lay 0.5 eV too low on silicon, on average, and 0.5 eV too high on germanium. Barriers for holes were 0.7 eV too high on average, and Al₂O₃'s and HfO₂'s on silicon 0.9 to 2.3 eV too high. Nine of the alloy channels weren't compared, SiGe among them. The channel's gap, which the barrier for electrons subtracts, is unchecked, as are the density, the permittivity and the bonds.", "properties": {}}, "caveats": ["The potential feels no long-range field, and it sets where the ions near the interface end up, and so the interface's dipole. Melting eight pairs again in r²SCAN moved their mean barriers by up to 0.7 eV, and the standard errors leave that out.", "A stack has a gap if r²SCAN gives it over 0.3 eV at its one k-point. The others are averaged in, and the mean is unsound if they are the majority.", "By our own rule, a cell is partly crystallised if its cations' strongest Bragg peak is over half a perfect crystal's. Glassy ones have 0.15 to 0.4 of it, and some lie between.", "The hybrid's gaps of these glasses can miss those of real films by about 2 eV either way. Silica's is 9.9 eV against a measured 8.9 (Afanas'ev and Stesmans, 2000)."], "this_stack": {"electron_barrier_ev": 2.828, "hole_barrier_ev": 2.401, "r2scan_gap_at_one_k_point_ev": 0.049}, "mean_of_all_stacks": {"electron_barrier_ev": 2.536, "hole_barrier_ev": 2.693, "percent_with_a_gap": 80.0}, "partly_crystallised": false, "strongest_bragg_peak_of_the_cations": 0.127, "mean_atom_of_the_channel_faces": {"bonds_to_insulator_anions": 1.875, "bonds_to_insulator_cations": 0.0, "bonds_along_the_face": 0.125, "share_with_under_four_bonds": 0.062}, "largest_force_left_ev_angstrom": 0.092, "quench_ps": 15.3, "structure_from_learned_potential": {"lattice_angstrom": [[12.272, 0.0, 0.0], [0.0, 12.272, 0.0], [0.0, 0.0, 33.346]], "sites_fractional": [["Ga", 0.9981, 0.9987, 0.4636], ["Ga", 0.2437, 0.2996, 0.4669], ["Ga", 0.0213, 0.5019, 0.4552], ["Ga", 0.1996, 0.7149, 0.4533], ["Ga", 0.5254, 0.0316, 0.4413], ["Ga", 0.7134, 0.2122, 0.4689], ["Ga", 0.4721, 0.4588, 0.467], ["Ga", 0.8078, 0.7941, 0.4617], ["Sb", 0.1274, 0.3737, 0.4075], ["Sb", 0.3559, 0.1389, 0.4183], ["Sb", 0.1164, 0.8776, 0.4128], ["Sb", 0.3774, 0.6207, 0.4178], ["Sb", 0.6192, 0.3634, 0.4196], ["Sb", 0.8728, 0.1298, 0.4189], ["Sb", 0.634, 0.8653, 0.4152], ["Sb", 0.8789, 0.6287, 0.4159], ["Ga", 0.9943, 0.2457, 0.3677], ["Ga", 0.2506, 0.0008, 0.3689], ["Ga", 0.9973, 0.7488, 0.3667], ["Ga", 0.2564, 0.5049, 0.3672], ["Ga", 0.4956, 0.247, 0.3692], ["Ga", 0.7519, 0.0012, 0.3692], ["Ga", 0.4979, 0.7473, 0.369], ["Ga", 0.7466, 0.4989, 0.3712], ["Sb", 0.125, 0.125, 0.322], ["Sb", 0.375, 0.375, 0.322], ["Sb", 0.125, 0.625, 0.322], ["Sb", 0.375, 0.875, 0.322], ["Sb", 0.625, 0.125, 0.322], ["Sb", 0.875, 0.375, 0.322], ["Sb", 0.625, 0.625, 0.322], ["Sb", 0.875, 0.875, 0.322], ["Ga", 0.0, 0.0, 0.276], ["Ga", 0.25, 0.25, 0.276], ["Ga", 0.0, 0.5, 0.276], ["Ga", 0.25, 0.75, 0.276], ["Ga", 0.5, 0.0, 0.276], ["Ga", 0.75, 0.25, 0.276], ["Ga", 0.5, 0.5, 0.276], ["Ga", 0.75, 0.75, 0.276], ["Sb", 0.125, 0.375, 0.23], ["Sb", 0.375, 0.125, 0.23], ["Sb", 0.125, 0.875, 0.23], ["Sb", 0.375, 0.625, 0.23], ["Sb", 0.625, 0.375, 0.23], ["Sb", 0.875, 0.125, 0.23], ["Sb", 0.625, 0.875, 0.23], ["Sb", 0.875, 0.625, 0.23], ["Ga", 0.0, 0.25, 0.184], ["Ga", 0.25, 0.0, 0.184], ["Ga", 0.0, 0.75, 0.184], ["Ga", 0.25, 0.5, 0.184], ["Ga", 0.5, 0.25, 0.184], ["Ga", 0.75, 0.0, 0.184], ["Ga", 0.5, 0.75, 0.184], ["Ga", 0.75, 0.5, 0.184], ["Sb", 0.125, 0.125, 0.138], ["Sb", 0.375, 0.375, 0.138], ["Sb", 0.125, 0.625, 0.138], ["Sb", 0.375, 0.875, 0.138], ["Sb", 0.625, 0.125, 0.138], ["Sb", 0.875, 0.375, 0.138], ["Sb", 0.625, 0.625, 0.138], ["Sb", 0.875, 0.875, 0.138], ["Ga", 0.009, 0.9953, 0.0898], ["Ga", 0.2529, 0.2444, 0.0931], ["Ga", 0.0036, 0.5049, 0.0912], ["Ga", 0.2498, 0.7479, 0.089], ["Ga", 0.5036, 0.9981, 0.0928], ["Ga", 0.7485, 0.2478, 0.0905], ["Ga", 0.5056, 0.4975, 0.0899], ["Ga", 0.76, 0.7392, 0.0927], ["Sb", 0.1306, 0.3737, 0.05], ["Sb", 0.3763, 0.1195, 0.0467], ["Sb", 0.1143, 0.8573, 0.0423], ["Sb", 0.3801, 0.616, 0.0415], ["Sb", 0.6317, 0.3756, 0.0424], ["Sb", 0.8793, 0.1265, 0.0449], ["Sb", 0.6328, 0.8659, 0.0518], ["Sb", 0.8774, 0.6223, 0.0404], ["Ga", 0.9686, 0.2982, 0.0053], ["Ga", 0.2814, 0.953, 0.0079], ["Ga", 0.9317, 0.7618, 0.9785], ["Ga", 0.2698, 0.466, 0.9986], ["Ga", 0.4761, 0.2669, 0.0019], ["Ga", 0.7593, 0.982, 0.0051], ["Ga", 0.5067, 0.7563, 0.0018], ["Ga", 0.818, 0.4376, 0.9991], ["O", 0.8667, 0.8983, 0.9777], ["La", 0.4253, 0.2081, 0.7707], ["O", 0.7512, 0.2397, 0.5215], ["Be", 0.7208, 0.835, 0.6366], ["O", 0.574, 0.6332, 0.8536], ["O", 0.2732, 0.987, 0.9531], ["La", 0.1855, 0.3196, 0.9202], ["La", 0.9723, 0.1138, 0.9209], ["O", 0.4145, 0.3949, 0.8046], ["O", 0.4827, 0.5453, 0.9247], ["La", 0.1557, 0.9002, 0.5513], ["O", 0.6787, 0.0312, 0.5517], ["O", 0.23, 0.8793, 0.8329], ["O", 0.8547, 0.2217, 0.6508], ["O", 0.7116, 0.6365, 0.7572], ["Be", 0.4456, 0.5222, 0.6054], ["O", 0.0962, 0.1808, 0.5763], ["O", 0.0217, 0.0499, 0.7943], ["O", 0.0714, 0.0517, 0.5083], ["Be", 0.7508, 0.1373, 0.5614], ["O", 0.6663, 0.0037, 0.9615], ["O", 0.8245, 0.2245, 0.9211], ["Be", 0.1582, 0.1405, 0.5288], ["O", 0.7554, 0.7524, 0.5099], ["O", 0.53, 0.6169, 0.6058], ["Be", 0.6714, 0.0392, 0.8135], ["Be", 0.2066, 0.1182, 0.5929], ["O", 0.0011, 0.7802, 0.8686], ["Be", 0.8288, 0.216, 0.6958], ["La", 0.4772, 0.3573, 0.9133], ["O", 0.5492, 0.8474, 0.7469], ["O", 0.71, 0.7707, 0.5964], ["Be", 0.8858, 0.7121, 0.8745], ["O", 0.9112, 0.2783, 0.7215], ["Be", 0.3385, 0.3511, 0.8367], ["La", 0.5521, 0.0651, 0.6155], ["O", 0.385, 0.019, 0.8662], ["O", 0.1616, 0.2579, 0.5093], ["Be", 0.762, 0.2709, 0.6257], ["O", 0.7363, 0.5325, 0.5605], ["La", 0.2178, 0.7134, 0.6925], ["O", 0.9802, 0.8125, 0.7784], ["O", 0.2775, 0.1995, 0.6231], ["La", 0.6622, 0.5956, 0.9152], ["O", 0.8922, 0.5823, 0.8656], ["O", 0.1305, 0.5744, 0.6512], ["Be", 0.249, 0.0721, 0.921], ["O", 0.177, 0.5187, 0.8087], ["O", 0.6481, 0.4181, 0.8845], ["La", 0.2772, 0.0406, 0.6692], ["O", 0.2568, 0.0825, 0.5492], ["O", 0.0504, 0.3464, 0.796], ["O", 0.9583, 0.4277, 0.4969], ["O", 0.1579, 0.0035, 0.6139], ["O", 0.8479, 0.9992, 0.892], ["O", 0.3489, 0.8159, 0.8969], ["La", 0.3895, 0.6344, 0.8783], ["O", 0.4843, 0.4029, 0.61], ["La", 0.0146, 0.7342, 0.6227], ["La", 0.7966, 0.2737, 0.779], ["La", 0.1066, 0.2712, 0.7299], ["O", 0.1314, 0.5536, 0.5695], ["O", 0.8144, 0.4287, 0.8196], ["La", 0.0363, 0.5838, 0.9207], ["O", 0.0697, 0.7444, 0.9558], ["O", 0.3655, 0.3581, 0.9778], ["O", 0.3377, 0.4053, 0.4859], ["Be", 0.5973, 0.2005, 0.7021], ["La", 0.6695, 0.1327, 0.909], ["O", 0.5492, 0.2299, 0.9557], ["O", 0.5269, 0.1025, 0.691], ["O", 0.3925, 0.7477, 0.6778], ["Be", 0.8785, 0.868, 0.6728], ["O", 0.5727, 0.7633, 0.9509], ["O", 0.7203, 0.1407, 0.8353], ["O", 0.1258, 0.597, 0.4766], ["La", 0.9763, 0.0769, 0.6304], ["O", 0.8592, 0.708, 0.9297], ["O", 0.422, 0.7033, 0.5353], ["O", 0.3014, 0.5061, 0.6902], ["Be", 0.3477, 0.8896, 0.8549], ["O", 0.805, 0.4836, 0.9466], ["La", 0.1812, 0.0844, 0.8283], ["Be", 0.8931, 0.5299, 0.8222], ["O", 0.1147, 0.4757, 0.7316], ["O", 0.7833, 0.7762, 0.8557], ["La", 0.4049, 0.7798, 0.6093], ["Be", 0.2032, 0.5994, 0.6089], ["O", 0.1324, 0.3636, 0.6635], ["O", 0.2149, 0.7378, 0.6092], ["O", 0.9059, 0.5839, 0.6173], ["O", 0.9945, 0.7948, 0.6893], ["O", 0.4011, 0.9611, 0.6262], ["O", 0.8741, 0.1022, 0.5686], ["La", 0.1139, 0.7072, 0.8125], ["La", 0.8348, 0.3832, 0.8885], ["O", 0.5384, 0.3117, 0.7045], ["O", 0.179, 0.4878, 0.955], ["O", 0.2184, 0.8984, 0.7104], ["La", 0.63, 0.3762, 0.565], ["Be", 0.0708, 0.4741, 0.7801], ["O", 0.4524, 0.8582, 0.8274], ["O", 0.515, 0.2016, 0.8695], ["La", 0.6121, 0.6638, 0.5391], ["Be", 0.3889, 0.1532, 0.8711], ["O", 0.7487, 0.3941, 0.627], ["La", 0.6005, 0.4703, 0.8073], ["La", 0.0404, 0.958, 0.7321], ["La", 0.2826, 0.5711, 0.5266], ["O", 0.7327, 0.9473, 0.7918], ["O", 0.3022, 0.2948, 0.7293], ["O", 0.3023, 0.4313, 0.8709], ["Be", 0.185, 0.5004, 0.8557], ["O", 0.3163, 0.1761, 0.9123], ["Be", 0.1682, 0.4812, 0.6842], ["La", 0.7196, 0.5898, 0.6333], ["La", 0.375, 0.3446, 0.665], ["O", 0.3595, 0.9028, 0.5439], ["O", 0.4778, 0.0873, 0.5464], ["O", 0.0496, 0.2257, 0.8674], ["O", 0.689, 0.2062, 0.597], ["O", 0.9972, 0.7956, 0.5577], ["Be", 0.7265, 0.5294, 0.7258], ["O", 0.8326, 0.5381, 0.6978], ["O", 0.0445, 0.2554, 0.96], ["O", 0.0962, 0.1064, 0.6907], ["La", 0.8898, 0.6843, 0.736], ["La", 0.3533, 0.8813, 0.7661], ["Be", 0.5011, 0.9801, 0.8446], ["La", 0.9367, 0.5503, 0.5494], ["O", 0.2435, 0.7671, 0.5031], ["Be", 0.0587, 0.3307, 0.8417], ["O", 0.8883, 0.9092, 0.482], ["O", 0.0811, 0.43, 0.8727], ["La", 0.6775, 0.973, 0.7146], ["O", 0.8964, 0.8975, 0.6257], ["O", 0.319, 0.2258, 0.8357], ["O", 0.6066, 0.1033, 0.4796], ["La", 0.8256, 0.8956, 0.5554], ["La", 0.1631, 0.3555, 0.5945], ["O", 0.1431, 0.0349, 0.8979], ["La", 0.4632, 0.9363, 0.9339], ["O", 0.255, 0.7071, 0.7613], ["La", 0.9325, 0.4208, 0.6571], ["La", 0.9553, 0.2465, 0.53], ["La", 0.7434, 0.8627, 0.9192], ["O", 0.4016, 0.8646, 0.9953], ["La", 0.5379, 0.6814, 0.7139], ["Be", 0.3698, 0.0285, 0.5464], ["O", 0.7187, 0.1789, 0.7146], ["Be", 0.592, 0.1849, 0.8297], ["O", 0.9732, 0.5655, 0.7887], ["O", 0.9779, 0.3759, 0.5823], ["O", 0.296, 0.0611, 0.77], ["O", 0.7713, 0.7815, 0.6765], ["La", 0.6272, 0.777, 0.8101], ["Be", 0.585, 0.0702, 0.5255], ["Be", 0.6149, 0.4069, 0.7112], ["O", 0.4819, 0.5989, 0.7704], ["O", 0.5936, 0.9527, 0.879], ["O", 0.6011, 0.2755, 0.7968], ["O", 0.5459, 0.0622, 0.8096], ["O", 0.3204, 0.5397, 0.5987], ["Be", 0.3557, 0.7985, 0.5208], ["O", 0.6981, 0.4151, 0.746], ["O", 0.6187, 0.5209, 0.692], ["La", 0.313, 0.5059, 0.76], ["O", 0.5333, 0.4948, 0.5149], ["La", 0.1598, 0.8436, 0.9077], ["La", 0.8985, 0.929, 0.8279], ["O", 0.6524, 0.9363, 0.6461], ["O", 0.1868, 0.6278, 0.8771], ["O", 0.8707, 0.976, 0.6993]]}, "structure_after_r2scan": {"lattice_angstrom": [[12.272, 0.0, 0.0], [0.0, 12.272, 0.0], [0.0, 0.0, 33.346]], "sites_fractional": [["Ga", 0.993, 0.9946, 0.463], ["Ga", 0.2431, 0.2971, 0.4649], ["Ga", 0.017, 0.5008, 0.4541], ["Ga", 0.196, 0.7153, 0.453], ["Ga", 0.5215, 0.0294, 0.4413], ["Ga", 0.711, 0.2119, 0.4678], ["Ga", 0.4672, 0.4612, 0.4657], ["Ga", 0.7976, 0.7927, 0.4603], ["Sb", 0.1252, 0.3752, 0.4063], ["Sb", 0.3543, 0.1372, 0.4177], ["Sb", 0.1135, 0.8761, 0.4121], ["Sb", 0.3744, 0.6225, 0.4176], ["Sb", 0.6162, 0.3638, 0.4195], ["Sb", 0.8714, 0.1299, 0.4185], ["Sb", 0.6318, 0.8681, 0.4128], ["Sb", 0.8749, 0.6288, 0.4155], ["Ga", 0.9937, 0.2452, 0.3676], ["Ga", 0.2484, 0.9988, 0.3688], ["Ga", 0.9949, 0.7466, 0.3667], ["Ga", 0.2563, 0.5052, 0.3672], ["Ga", 0.4954, 0.2468, 0.3692], ["Ga", 0.7534, 0.0033, 0.3687], ["Ga", 0.4961, 0.7457, 0.3688], ["Ga", 0.745, 0.4976, 0.3714], ["Sb", 0.125, 0.125, 0.322], ["Sb", 0.375, 0.375, 0.322], ["Sb", 0.125, 0.625, 0.322], ["Sb", 0.375, 0.875, 0.322], ["Sb", 0.625, 0.125, 0.322], ["Sb", 0.875, 0.375, 0.322], ["Sb", 0.625, 0.625, 0.322], ["Sb", 0.875, 0.875, 0.322], ["Ga", 0.0, 0.0, 0.276], ["Ga", 0.25, 0.25, 0.276], ["Ga", 0.0, 0.5, 0.276], ["Ga", 0.25, 0.75, 0.276], ["Ga", 0.5, 0.0, 0.276], ["Ga", 0.75, 0.25, 0.276], ["Ga", 0.5, 0.5, 0.276], ["Ga", 0.75, 0.75, 0.276], ["Sb", 0.125, 0.375, 0.23], ["Sb", 0.375, 0.125, 0.23], ["Sb", 0.125, 0.875, 0.23], ["Sb", 0.375, 0.625, 0.23], ["Sb", 0.625, 0.375, 0.23], ["Sb", 0.875, 0.125, 0.23], ["Sb", 0.625, 0.875, 0.23], ["Sb", 0.875, 0.625, 0.23], ["Ga", 0.0, 0.25, 0.184], ["Ga", 0.25, 0.0, 0.184], ["Ga", 0.0, 0.75, 0.184], ["Ga", 0.25, 0.5, 0.184], ["Ga", 0.5, 0.25, 0.184], ["Ga", 0.75, 0.0, 0.184], ["Ga", 0.5, 0.75, 0.184], ["Ga", 0.75, 0.5, 0.184], ["Sb", 0.125, 0.125, 0.138], ["Sb", 0.375, 0.375, 0.138], ["Sb", 0.125, 0.625, 0.138], ["Sb", 0.375, 0.875, 0.138], ["Sb", 0.625, 0.125, 0.138], ["Sb", 0.875, 0.375, 0.138], ["Sb", 0.625, 0.625, 0.138], ["Sb", 0.875, 0.875, 0.138], ["Ga", 0.0017, 0.9988, 0.0906], ["Ga", 0.2532, 0.2435, 0.0938], ["Ga", 0.0036, 0.5043, 0.0923], ["Ga", 0.2534, 0.743, 0.0896], ["Ga", 0.5035, 0.9975, 0.0926], ["Ga", 0.7443, 0.2527, 0.0902], ["Ga", 0.5062, 0.498, 0.0887], ["Ga", 0.7589, 0.7401, 0.0924], ["Sb", 0.1343, 0.3781, 0.0514], ["Sb", 0.3743, 0.1195, 0.047], ["Sb", 0.1142, 0.8584, 0.0457], ["Sb", 0.3801, 0.618, 0.0402], ["Sb", 0.633, 0.3802, 0.0396], ["Sb", 0.8735, 0.1282, 0.0452], ["Sb", 0.6316, 0.8664, 0.0509], ["Sb", 0.8925, 0.6374, 0.0413], ["Ga", 0.981, 0.2895, 0.0079], ["Ga", 0.2777, 0.9549, 0.0073], ["Ga", 0.9232, 0.7723, 0.9748], ["Ga", 0.2675, 0.4682, 0.9977], ["Ga", 0.4722, 0.2687, 0.0017], ["Ga", 0.7529, 0.9865, 0.0038], ["Ga", 0.5037, 0.7618, 0.9994], ["Ga", 0.8358, 0.4419, 0.9988], ["O", 0.8641, 0.9099, 0.976], ["La", 0.4181, 0.2087, 0.7683], ["O", 0.747, 0.2367, 0.5203], ["Be", 0.7322, 0.8391, 0.6348], ["O", 0.5723, 0.6305, 0.8545], ["O", 0.2629, 0.9919, 0.9536], ["La", 0.179, 0.3219, 0.9187], ["La", 0.9643, 0.1098, 0.9235], ["O", 0.3993, 0.3983, 0.7975], ["O", 0.4842, 0.5472, 0.9269], ["La", 0.1517, 0.9032, 0.5512], ["O", 0.6729, 0.0296, 0.5496], ["O", 0.2239, 0.8814, 0.8339], ["O", 0.8486, 0.2196, 0.6508], ["O", 0.7055, 0.6353, 0.7577], ["Be", 0.4385, 0.5222, 0.6047], ["O", 0.0924, 0.1822, 0.5727], ["O", 0.0178, 0.0528, 0.7942], ["O", 0.066, 0.0503, 0.5066], ["Be", 0.7462, 0.133, 0.561], ["O", 0.6583, 0.0098, 0.9612], ["O", 0.8224, 0.2279, 0.9252], ["Be", 0.154, 0.1409, 0.5276], ["O", 0.7455, 0.7498, 0.5081], ["O", 0.5198, 0.6197, 0.6068], ["Be", 0.6648, 0.0457, 0.8118], ["Be", 0.199, 0.1186, 0.5917], ["O", 0.9935, 0.7853, 0.8695], ["Be", 0.8241, 0.2148, 0.696], ["La", 0.472, 0.3606, 0.9133], ["O", 0.5448, 0.8541, 0.7454], ["O", 0.7071, 0.7657, 0.5957], ["Be", 0.879, 0.7172, 0.8736], ["O", 0.9054, 0.2801, 0.7213], ["Be", 0.3315, 0.3584, 0.8333], ["La", 0.5463, 0.0614, 0.6146], ["O", 0.3776, 0.025, 0.8643], ["O", 0.1581, 0.2548, 0.5058], ["Be", 0.7557, 0.2681, 0.6253], ["O", 0.7279, 0.5286, 0.5598], ["La", 0.2038, 0.7232, 0.6909], ["O", 0.97, 0.8158, 0.7783], ["O", 0.2697, 0.203, 0.6199], ["La", 0.6662, 0.59, 0.9147], ["O", 0.8872, 0.5876, 0.8652], ["O", 0.1264, 0.5763, 0.6515], ["Be", 0.2387, 0.0772, 0.9214], ["O", 0.1734, 0.526, 0.8087], ["O", 0.6531, 0.4112, 0.8916], ["La", 0.2705, 0.0582, 0.6716], ["O", 0.2516, 0.081, 0.5481], ["O", 0.0508, 0.3495, 0.7964], ["O", 0.9525, 0.4234, 0.4944], ["O", 0.1467, 0.0084, 0.6133], ["O", 0.8367, 0.0063, 0.8914], ["O", 0.3471, 0.8251, 0.8974], ["La", 0.3907, 0.6433, 0.8822], ["O", 0.4813, 0.4036, 0.6072], ["La", 0.0049, 0.7299, 0.6207], ["La", 0.7883, 0.2776, 0.7787], ["La", 0.1005, 0.2724, 0.7291], ["O", 0.1217, 0.5553, 0.5695], ["O", 0.8065, 0.4324, 0.8202], ["La", 0.0296, 0.5879, 0.9209], ["O", 0.0632, 0.7521, 0.9567], ["O", 0.3616, 0.3597, 0.9783], ["O", 0.333, 0.4062, 0.4834], ["Be", 0.5933, 0.2017, 0.7011], ["La", 0.6665, 0.1424, 0.9083], ["O", 0.5375, 0.2249, 0.9551], ["O", 0.5263, 0.1029, 0.6888], ["O", 0.3828, 0.7447, 0.6787], ["Be", 0.8735, 0.8639, 0.6742], ["O", 0.567, 0.7691, 0.9486], ["O", 0.7133, 0.1478, 0.8339], ["O", 0.1217, 0.5963, 0.4747], ["La", 0.965, 0.0696, 0.6312], ["O", 0.8487, 0.7132, 0.9297], ["O", 0.4132, 0.6995, 0.5354], ["O", 0.2938, 0.493, 0.6915], ["Be", 0.3428, 0.894, 0.8545], ["O", 0.8411, 0.4863, 0.9462], ["La", 0.1784, 0.0848, 0.828], ["Be", 0.8858, 0.5333, 0.8221], ["O", 0.109, 0.4783, 0.7317], ["O", 0.776, 0.7804, 0.8552], ["La", 0.3966, 0.7829, 0.6098], ["Be", 0.1965, 0.5983, 0.609], ["O", 0.119, 0.3653, 0.6632], ["O", 0.2089, 0.7366, 0.608], ["O", 0.8977, 0.5804, 0.6165], ["O", 0.9887, 0.7953, 0.6878], ["O", 0.3918, 0.9642, 0.6268], ["O", 0.8687, 0.097, 0.5681], ["La", 0.1031, 0.7106, 0.8136], ["La", 0.8442, 0.378, 0.8879], ["O", 0.5312, 0.3114, 0.7043], ["O", 0.1725, 0.4881, 0.9555], ["O", 0.212, 0.9064, 0.7088], ["La", 0.6237, 0.3711, 0.5635], ["Be", 0.0678, 0.4769, 0.7801], ["O", 0.4477, 0.8627, 0.8271], ["O", 0.5077, 0.2072, 0.8686], ["La", 0.6042, 0.6614, 0.5396], ["Be", 0.3818, 0.1591, 0.8696], ["O", 0.7404, 0.3911, 0.6272], ["La", 0.5923, 0.4768, 0.8047], ["La", 0.0353, 0.9605, 0.7324], ["La", 0.2726, 0.5694, 0.527], ["O", 0.7259, 0.9527, 0.7909], ["O", 0.2944, 0.2381, 0.7149], ["O", 0.3035, 0.4383, 0.8691], ["Be", 0.1862, 0.5094, 0.8559], ["O", 0.3089, 0.1782, 0.9112], ["Be", 0.1613, 0.4806, 0.6847], ["La", 0.7104, 0.588, 0.6329], ["La", 0.3712, 0.3422, 0.6625], ["O", 0.3578, 0.902, 0.543], ["O", 0.4722, 0.0889, 0.5438], ["O", 0.0307, 0.2399, 0.8705], ["O", 0.6849, 0.2031, 0.596], ["O", 0.9922, 0.8052, 0.5579], ["Be", 0.7183, 0.531, 0.7254], ["O", 0.8238, 0.5388, 0.6976], ["O", 0.0529, 0.2456, 0.9626], ["O", 0.083, 0.1094, 0.6903], ["La", 0.8832, 0.6839, 0.7362], ["La", 0.3487, 0.8813, 0.765], ["Be", 0.4942, 0.9866, 0.8434], ["La", 0.9247, 0.5411, 0.5486], ["O", 0.2374, 0.767, 0.5027], ["Be", 0.0544, 0.3381, 0.842], ["O", 0.8819, 0.9052, 0.4796], ["O", 0.0804, 0.4386, 0.8724], ["La", 0.6738, 0.975, 0.7126], ["O", 0.8724, 0.8874, 0.6259], ["O", 0.3113, 0.2326, 0.8343], ["O", 0.6038, 0.1037, 0.4777], ["La", 0.8168, 0.8926, 0.5538], ["La", 0.1539, 0.3551, 0.5946], ["O", 0.1345, 0.0396, 0.8977], ["La", 0.4566, 0.9521, 0.9335], ["O", 0.2377, 0.7175, 0.7607], ["La", 0.9224, 0.4179, 0.6579], ["La", 0.9506, 0.2411, 0.5286], ["La", 0.7304, 0.8678, 0.9175], ["O", 0.3977, 0.8695, 0.9944], ["La", 0.5393, 0.6915, 0.711], ["Be", 0.3654, 0.0283, 0.545], ["O", 0.7134, 0.1807, 0.7151], ["Be", 0.5843, 0.1911, 0.8287], ["O", 0.9674, 0.5666, 0.7886], ["O", 0.968, 0.3728, 0.5804], ["O", 0.2919, 0.0577, 0.7719], ["O", 0.763, 0.7825, 0.6793], ["La", 0.6185, 0.7793, 0.8088], ["Be", 0.5801, 0.0716, 0.5239], ["Be", 0.6069, 0.4072, 0.7108], ["O", 0.4777, 0.6193, 0.7709], ["O", 0.5853, 0.9617, 0.8785], ["O", 0.5913, 0.2832, 0.7966], ["O", 0.5394, 0.0685, 0.8083], ["O", 0.3113, 0.5333, 0.5987], ["Be", 0.3497, 0.7966, 0.5208], ["O", 0.6902, 0.417, 0.7455], ["O", 0.6094, 0.5223, 0.6925], ["La", 0.3078, 0.5309, 0.7596], ["O", 0.529, 0.4924, 0.5135], ["La", 0.157, 0.8471, 0.9068], ["La", 0.8898, 0.9351, 0.8274], ["O", 0.6508, 0.9354, 0.6437], ["O", 0.1868, 0.6346, 0.8779], ["O", 0.8688, 0.9782, 0.6972]]}, "definitions": "The barrier for holes is the channel's valence edge less the insulator's, and that for electrons is the insulator's conduction edge less the channel's. By our own rule, the glass's valence edge passes over one filled level for every 20 anions, which in oxides usually puts it 0.2 to 0.7 eV under the highest, and with nitrogen can put it further. Its conduction edge passes over up to as many empty levels that are spread over fewer than ten atoms.", "run_times": ["r²SCAN and HSE06 on the channel's crystal in our DFT code (8 atoms): 64 s on 16 vCPUs (AMD EPYC).", "melt, quench and vibrations of the glass with PET-MAD, 6 runs (108 atoms): 2,262 to 2,686 s each on 4 vCPUs (AMD EPYC).", "r²SCAN relaxation of the glass in our DFT code, 6 runs (108 atoms): 210 to 685 s each on 16 vCPUs (AMD EPYC, Intel Xeon).", "levels of the glass in our DFT code, once with HSE06 and twice with dielectric-dependent PBE0, 6 runs (108 atoms): 259 to 440 s each on 16 vCPUs (AMD EPYC, Intel Xeon).", "melt and quench of the insulator on the channel with PET-MAD, 10 runs (261 atoms): 634 to 1,539 s each on 16 vCPUs (AMD EPYC, Intel Xeon).", "r²SCAN relaxation of the stack in our DFT code, 10 runs (261 atoms): 400 to 1,445 s each on 16 vCPUs (AMD EPYC, Intel Xeon)."]}